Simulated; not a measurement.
{"title": "Cl• breaking the Si–Si back bond of (*GeCl)(*Si)₂SiCl, on Si₀.₅Ge₀.₅(100)-(2×1), with one Cl on each dimer atom, at site 6", "sort": "a radical's attack on a back bond", "process": "chemical etching, by neutral molecules or atoms in a vacuum, with no ions, light or solvent", "equation": "(*GeCl)(*Si)₂SiCl + Cl(g) → (*GeCl)(*Si)SiCl₂ + *Si•", "notation": "A star marks an atom that is bound to the rest of the solid, a dot a dangling bond, and (g) one molecule or atom in the gas.", "surface": "Si₀.₅Ge₀.₅(100)-(2×1), with one Cl on each dimer atom.", "molecules": ["Cl, chlorine atom"], "series": [{"series": "A radical breaks one of a surface atom's bonds (the surface: Si₀.₅Ge₀.₅(100)-(2×1), with one Cl on each dimer atom; the site: 6; the bond: to *Si (a back bond); the atom's end groups: Cl; the atom's bonds to the solid: 3; the atom that the radical attacks: the reacting one)", "what_changes": "the etchant", "here": "Cl"}, {"series": "A radical breaks one of a surface atom's bonds (the etchant: Cl; the surface: Si₀.₅Ge₀.₅(100)-(2×1), with one Cl on each dimer atom; the site: 6; the atom's end groups: Cl; the atom's bonds to the solid: 3; the atom that the radical attacks: the reacting one; the kind of bond: one to the solid)", "what_changes": "the bond", "here": "to *Si (a back bond)"}, {"series": "A radical breaks one of a surface atom's bonds (the etchant: Cl; the atom's end groups: Cl; the atom's bonds to the solid: 3; the atom that the radical attacks: the reacting one; the kind of bond: one to the solid)", "what_changes": "the surface and its site, and where an atom has unlike bonds the one that breaks", "here": "Si₀.₅Ge₀.₅(100)-(2×1), with one Cl on each dimer atom; site 6; (*GeCl)(*Si)₂SiCl; bond to *Si (a back bond)"}, {"series": "A radical breaks one of a surface atom's bonds (the etchant: Cl; the surface: Si₀.₅Ge₀.₅(100)-(2×1), with one Cl on each dimer atom; the site: 6; the atom's end groups at first: Cl; the atom that the radical attacks: the reacting one; the kind of bond: one to the solid; the earlier steps' gas: Cl₂)", "what_changes": "the number of earlier steps on that atom, and where an atom has unlike bonds the one that breaks", "here": "0, (*GeCl)(*Si)₂SiCl, bond to *Si (a back bond)"}, {"series": "A radical breaks one of a surface atom's bonds (the etchant: X; the surface: Si₀.₅Ge₀.₅(100)-(2×1), with one X on each dimer atom; the site: atom 55, (*GeX)(*Si)₂SiX; the bond: to *Si (a back bond); the atom's end groups: X; the atom's bonds to the solid: 3; the atom that the radical attacks: the reacting one)", "what_changes": "the halogen X", "here": "Cl"}], "method": {"slab": "The slab was cut from the bulk crystal, with 7 atomic layers and an H-capped back. The lowest 2 layers and their H are held. For this record DFT relaxed all but the 32 held atoms of the slab's 80 (Ge₂₈Si₂₈H₁₆Cl₈), in a periodic cell of 11.07 by 11.07 Å at 90° (1.22 nm²) that is 27.5 Å high.", "dft": "Plane-wave PAW DFT, with a cutoff of 510 eV (around which the plane waves fade out), a 2×2 mesh of k-points shifted from Γ by 0.5 and 0.5 of a step, Gaussian smearing of 0.01 eV and a dipole correction. Each gas is one molecule in a box, at the same cutoff. Structures were converged on r²SCAN+rVV10's own forces, to 0.03 eV/Å unless a doubt says otherwise, by our optimiser, in which a learned potential only chooses the next point. Each energy is then a single point with a search for lower electronic states, magnetic ones included. The values in HSE06-D3(BJ), rev-vdW-DF2 and RPBE are such single points on r²SCAN+rVV10's structures, and not those methods' own minima or saddles. RPBE has no dispersion term, so can put a state that dispersion binds, as it does a large adsorbed molecule, far too high.", "search": "Paths were searched with the potential PET-MAD (PET-MAD-S 1.6, learned from r²SCAN without spin), with D3(BJ) added. From 2 choices of reacting atoms it relaxed 112 poses with the bonds half made, tried to climb from 8 of them to saddles, and drove the bonds from 26 other starts, and found 27 paths, repeats included. 3 of the lowest paths were then tried in DFT. A path, or another reaction altogether, may exist. Beside those counts, a second search from 24 new starts, with another learned potential, offered DFT one further path. Paths that begin after some other reaction were refused. Products with no other broken bond were also sought from every side of the bond. In a further try DFT led the etchant to the bond along 5 open lines, which PET-MAD had helped to choose. On a line, one of the etchant's atoms was held near points 0.2 Å apart while the rest relaxed roughly, and was then let go. Saddles were sought freely from the humps of any line that ended as asked. Of 5 starts, 1 gave the step's new bonds with no other change, and 4 took the etchant to another atom or bond. On 1 line of the former, the saddle that was found led elsewhere. That gave no whole path that could be used.", "zero_point_terms": "They are harmonic, from the vibrations of 10 atoms at and around the reacting bonds, with all the others held.", "warnings": "The optimiser's points go through the program's interface for dynamics, which can warn of a trajectory's energy whenever the search jumps to an unrelated structure. A real change of electronic state at a given structure shows against its single point, and is then listed as a doubt."}, "known_errors": ["For five abstractions of H from silanes and germane by H or Br atoms in the gas, whose measured activation energies are 0.03 to 0.22 eV, r²SCAN+rVV10 and HSE06-D3(BJ) gave no barrier, and CCSD(T) on r²SCAN+rVV10's paths was 67% too low, so all missed our mark. The highest step of one atom's removal didn't predict the measured activation energies of eight whole etches of Si and SiO₂, and missed our mark. Three of those, all by halogens or their atoms, had a stage for which no path to a stable product was found, and the other five were off by 0.8 eV on average (about 80%).", "In a random 44 steps with a whole barrier, a harder search from another seed moved that by a mean 0.04 eV (3%), and lowered no highest saddle by over 0.05 eV, but in two it found only a barrier 0.3 or 0.5 eV (5 or 48%) higher. Of eight with a partial or stray path, it lowered one by 1.05 eV (75% of those barriers' mean). Of 11 with no barrier, it gave a saddle in one. ", "Energies are electronic ones, extrapolated to no smearing, with no zero-point, thermal or entropy terms and no spin–orbit coupling. They hold for this slab and coverage, and the slab's size wasn't varied for this case.", "So the lack of a path doesn't show that this step is hard."], "doubts": ["Semilocal DFT spreads an unpaired electron too widely, which usually lowers a radical's barriers, and can remove them.", "Spin–orbit coupling is left out. It lowers a free halogen atom more than a bound one, so energies from the gas are too low, slightly for Cl and most for I.", "The alloy is one random arrangement, with each layer half Ge and every dimer Si–Ge, whereas Ge gathers at a real face.", "Some of these results are doubtful; see the notes after them."], "reacting_bonds": {"mechanism_searched": "The radical binds to the reacting Si atom, and the bond parts. An attack on the bond's other atom is another step.", "where_the_product's_search_began": "directly", "bonds_to_form": ["Si55–Cl81"], "bonds_to_break": ["Si55–Si47"]}, "outcome": "No path for this step was found, so the barrier is unknown. The search ended thus: “The etchant had already reacted where the path began.” The product is the lowest that a separate search with the potential found, relaxed by DFT. That was the first search's, and one with just the named bonds changed was then found. One line along which DFT led the etchant ended with the step's bonds made and parted, but only after the etchant had bound to another atom and been led on from there.", "values": [{"quantity": "barrier", "definition": "No path was found.", "eV": null}, {"quantity": "adsorption energy", "definition": "The energy of the adsorbed complex less that of the reactants apart. It's negative where the gas binds, before it reacts. Only places near the reacting sites were searched.", "eV": {"r²SCAN+rVV10": -0.31, "HSE06-D3(BJ)": -0.23, "rev-vdW-DF2": -0.43, "RPBE": -0.11}, "agreement": "The slab's 3 methods with dispersion agree on the sign, and span 0.20 eV, or 65% of r²SCAN+rVV10's value. RPBE, without dispersion, has the same sign as r²SCAN+rVV10.", "zero_point_term_to_add_eV": {"r²SCAN+rVV10": 0.01}}, {"quantity": "reaction energy, with further reactions", "definition": "The energy of the surface after the step less that of the reactants apart. It's negative where the step releases energy. It isn't that of the equation as written, since other bonds have changed too (in the surface after the step, Ge54–Si55 parted).", "eV": null, "withheld_because": ["The surface after the step isn't the equation's product, since Si55–Si47 formed again as it relaxed."]}, {"quantity": "reaction energy to the lowest product found", "definition": "The same equation's energy, to the lowest product of a separate search over sites and conformers, which a learned potential proposed and DFT relaxed. No path to that product was calculated. This case's series take this value. Its route or site: directly. In it Si48 is bonded to Si35, Si40 and Ge56; Si55 is bonded to Cl79, Cl81, Si47 and Ge54; Cl81 is bonded to Si55. The first search's own product lies 0.34 eV lower in r²SCAN+rVV10, but is clearly another equation's.", "eV": {"r²SCAN+rVV10": -1.58, "HSE06-D3(BJ)": -1.52, "rev-vdW-DF2": -1.59, "RPBE": -0.86}, "agreement": "The slab's 3 methods with dispersion agree on the sign, and span 0.07 eV, or 4% of r²SCAN+rVV10's value. RPBE, without dispersion, has the same sign as r²SCAN+rVV10."}], "states": {"about": "All of these are r²SCAN+rVV10's, unless a key names another method. An atom's number is its place in the cell, and a bonded neighbour is any atom within about 1.3 times the sum of the covalent radii, which at a saddle can be a mere contact. Energies count from the surface before the step, with any arriving gas far away. Bader's charges are left out where their basins were doubtful, and on a slab with covalent bonds between like atoms, where their signs can mislead. Löwdin's are on another scale, and are too positive by the electrons that their orbitals miss, as their mean shows. Atoms' moments are Hirshfeld's. A slab's gap and edges are those of the whole thin slab at its k-points, surface states and underside included, so they aren't the material's own. Those points omit Γ, so they can overstate even the slab's gap, and serve only to compare states. The dipole is the whole cell's, and is positive where its positive end is on top.", "in_order": [{"state": "the surface before the step", "is": "a minimum", "lengths_Å": {"Si55–Si47": 2.35}, "bonded_neighbours_Å": {"Si47": "Si55 2.35, Ge38 2.38, Ge39 2.40, Ge50 2.40", "Si55": "Cl79 2.05, Si47 2.35, Si48 2.36, Ge54 2.47"}, "loewdin_charges_e": {"Si47": 0.07, "Si55": 0.4, "mean of all atoms": 0.04}, "gap_eV": {"r²SCAN+rVV10": 1.48, "HSE06-D3(BJ)": 1.89}, "band_edges_from_the_vacuum_eV": {"r²SCAN+rVV10": {"highest_filled": -6.31, "lowest_empty": -4.83}, "HSE06-D3(BJ)": {"highest_filled": -6.61, "lowest_empty": -4.71}}, "dipole_e_Å": -0.9}, {"state": "the arriving gas", "is": "an atom of Cl", "bonded_neighbours_Å": {"Cl81": "none"}, "loewdin_charges_e": {"Cl81": 0.01, "mean of all atoms": 0.01}, "moments_muB": {"molecule": 1.0, "Cl81": 1.0}}, {"state": "the adsorbed complex", "is": "a minimum off the path, the lowest that was found with the gas whole, which may lie at another site", "energy_eV": -0.31, "lengths_Å": {"Cl81–Cl74": 2.73, "Cl81–Cl79": 3.47}, "bonded_neighbours_Å": {"Cl74": "Ge50 2.19", "Cl79": "Si55 2.04", "Cl81": "none"}, "loewdin_charges_e": {"Cl74": -0.12, "Cl79": -0.15, "Cl81": -0.17, "mean of all atoms": 0.04}, "moments_muB": {"cell": 1.0, "Cl81": 0.76, "Cl74": 0.15}, "gap_eV": {"r²SCAN+rVV10": 0.29, "HSE06-D3(BJ)": 0.86}, "dipole_e_Å": -1.15}, {"state": "the surface after the step", "is": "a minimum", "lengths_Å": {"Si55–Cl81": 2.05, "Si55–Si47": 2.35}, "bonded_neighbours_Å": {"Si47": "Si55 2.35, Ge38 2.38, Ge50 2.40, Ge39 2.41", "Si55": "Cl81 2.05, Cl79 2.07, Si47 2.35, Si48 2.36", "Cl81": "Si55 2.05"}, "loewdin_charges_e": {"Si47": 0.06, "Si55": 0.64, "Cl81": -0.19, "mean of all atoms": 0.04}, "moments_muB": {"cell": 1.0, "Ge54": 0.42}, "gap_eV": {"r²SCAN+rVV10": 0.83, "HSE06-D3(BJ)": 1.2}, "band_edges_from_the_vacuum_eV": {"r²SCAN+rVV10": {"highest_filled": -5.86, "lowest_empty": -5.03}, "HSE06-D3(BJ)": {"highest_filled": -6.1, "lowest_empty": -4.9}}, "dipole_e_Å": -0.86, "other_bonds_since_the_reactants": "Ge54–Si55 parted"}]}, "structures": {"about": "Positions in Å of the reacting groups and the atoms that hold them, with the vacuum along +z. The minima and saddles are r²SCAN+rVV10's. The slab is periodic in its plane, so two bonded atoms may be printed a cell apart.", "the surface before the step": "Ge38 11.05 8.32 12.37; Ge39 8.34 11.06 12.61; Si47 9.77 9.63 13.90; Si48 12.50 12.36 13.82; Ge50 8.81 7.78 15.09; Ge54 13.31 8.88 15.09; Si55 11.55 10.61 15.08; Cl79 11.05 11.13 17.00", "the surface after the step": "Ge38 11.07 8.34 12.39; Ge39 8.33 11.07 12.63; Si47 9.77 9.62 13.91; Si48 12.51 12.36 13.84; Ge50 8.81 7.78 15.11; Ge54 13.58 8.61 15.05; Si55 11.12 11.04 15.22; Cl79 11.95 10.27 16.95; Cl81 9.81 12.38 16.06"}, "notes_on_the_results": {"doubts": ["The program warned of the electronic state or energy of the lowest product (changed spin).", "By the surface after the step, Ge54–Si55 parted too. The equation doesn't show that, and the energies include it."]}, "run_times": ["search for the step's paths with the learned potential PET-MAD and D3(BJ), 2 runs (81 atoms): 1,196 to 2,251 s each on 16 vCPUs (Intel Xeon).", "starts for a second search with the learned potential PET-MAD and D3(BJ), 2 runs (81 atoms): 69 to 196 s each on 8 vCPUs (AMD EPYC, Intel Xeon).", "searches for saddles and their ends with a learned potential, and not DFT, 2 runs (81 atoms): 42 to 85 s each on one shared H100.", "single points on a second search's paths with the learned potential PET-MAD and D3(BJ), 2 runs (81 atoms): 27 to 35 s each on 4 vCPUs (AMD EPYC).", "r²SCAN+rVV10 relaxation, with the learned potential PET-MAD choosing the steps, 9 runs (80 to 81 atoms): 54 to 6,325 s each on 16 vCPUs (AMD EPYC, Intel Xeon).", "r²SCAN+rVV10 single point, with a search for lower electronic states, 12 runs (80 to 81 atoms): 100 to 424 s each on 16 vCPUs (AMD EPYC, AMD EPYC 9755, Intel Xeon, Intel Xeon 6975P-C).", "r²SCAN+rVV10 relaxation of a molecule in the DFT code, with the learned potential PET-MAD choosing the steps (1 atoms): 75 s on 8 vCPUs (AMD EPYC).", "r²SCAN+rVV10 single point of a molecule in the DFT code, with a search for lower electronic states (1 atoms): 127 s on 8 vCPUs (AMD EPYC).", "r²SCAN+rVV10 search for saddles and their ends in the DFT code, with the learned potential PET-MAD choosing the steps, 2 runs (81 atoms): 4,102 to 36,144 s each on 16 vCPUs (Intel Xeon).", "search for the lowest product with the learned potential PET-MAD and D3(BJ) (81 atoms): 261 s on 16 vCPUs (AMD EPYC).", "rev-vdW-DF2 single point of a molecule in the DFT code, with a search for lower electronic states (1 atoms): 102 s on 8 vCPUs (AMD EPYC).", "RPBE single point of a molecule in the DFT code, with a search for lower electronic states (1 atoms): 35 s on 8 vCPUs (AMD EPYC).", "HSE06-D3(BJ) single point of a molecule in the DFT code, with a search for lower electronic states (1 atoms): 33 s on 8 vCPUs (AMD EPYC).", "rev-vdW-DF2 single point, with a search for lower electronic states, 5 runs (80 to 81 atoms): 73 to 220 s each on 16 vCPUs (AMD EPYC, AMD EPYC 9755).", "RPBE single point, with a search for lower electronic states, 5 runs (80 to 81 atoms): 45 to 137 s each on 16 vCPUs (AMD EPYC, Intel Xeon).", "HSE06-D3(BJ) single point, with a search for lower electronic states (80 atoms): 18 s on one H200.", "HSE06-D3(BJ) single point, with a search for lower electronic states, 4 runs (81 atoms): 20 to 25 s each on one H100.", "r²SCAN+rVV10 force constants by finite differences in the DFT code, 8 runs (80 to 81 atoms): 578 to 3,098 s each on 16 vCPUs (AMD EPYC 9755, Intel Xeon 6975P-C).", "r²SCAN+rVV10 force constants by finite differences in the DFT code (1 atoms): 80 s on 8 vCPUs (AMD EPYC).", "rev-vdW-DF2 single points on 3 structures in the DFT code, with a search for lower electronic states (81 atoms): 266 s on 16 vCPUs (AMD EPYC).", "RPBE single points on 3 structures in the DFT code, with a search for lower electronic states (81 atoms): 345 s on 16 vCPUs (AMD EPYC).", "HSE06-D3(BJ) single points on 3 structures in the DFT code, with a search for lower electronic states (81 atoms): 59 s on one H100.", "single points of a molecule or a capped cluster in HSE06-D3(BJ), ωB97M-V, r²SCAN+rVV10, in a triple-zeta basis, in the DFT code, 3 runs (1 to 30 atoms): 4 to 409 s each on 8 vCPUs (AMD EPYC, AMD EPYC 9755).", "search for open lines to the bond with the learned potential PET-MAD and D3(BJ) (81 atoms): 664 s on 16 vCPUs (AMD EPYC).", "r²SCAN+rVV10 search for a direct attack in the DFT code, with the learned potential PET-MAD choosing the steps, 5 runs (81 atoms): 1,808 to 3,751 s each on 16 vCPUs (AMD EPYC).", "search for an intact product with the learned potential PET-MAD and D3(BJ) (81 atoms): 451 s on 16 vCPUs (AMD EPYC)."]}